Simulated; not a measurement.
{"title": "Diffusion of Zr through V₂AlC, by Al vacancies", "series": ["Guests in V₂AlC, on the Al site", "Zr in conducting carbides, on a metal's site"], "method": "Plane-wave PAW DFT in our DFT code, in a neutral periodic cell of the ideal crystal, of fixed size, at 0 K, with no zero-point energy or spin–orbit coupling. The learned potential PET-OMat-S 1.0 proposed starting structures, and gives none of the values. r²SCAN relaxed them with quicker settings: a 2×2×2 k-mesh, a smearing of 0.2 eV, coarser grids, larger cores for a host's late metals, and plane waves that fade out around 390 eV. r²SCAN's energies are single points at those structures, on a 6×6×5 mesh (interpolated from a coarser one) with that cutoff at 390 eV and a search for lower electronic and magnetic states, and are extrapolated from a smearing of 0.1 eV to none. PBEsol, RPBE and optB86b-vdW gave single points on the coarse mesh, with spin only where r²SCAN has moments and with those structures stretched to each one's own lattice, and take r²SCAN's correction for the mesh.", "search": "The potential found 9 forms and tried 49 paths between them. r²SCAN then made 10 relaxations, screened the saddles that could matter by single points, and made 5 climbing-image elastic bands, from bent starts. No saddle's vibrations were calculated. The search allows one vacancy, within 5.7 Å of the guest, and at most one host atom on a wrong site, so it leaves out clusters of vacancies. This is diffusion through the perfect lattice, while in a real film grain boundaries are often much faster.", "definitions": "The migration barrier is the highest saddle of the lowest path found on which the guest can travel without end, over the defect's lowest form. The pair has to travel as a whole, so the vacancy must also get round the guest, or leave it and come back. A binding energy is positive where the two attract. The activation energies are the highest saddle over the lone guest on its site, with and without the cost of making the vacancy, and hold at low temperature while few guests are paired. But where a vacancy costs less than the binding energy, most guests on these sites are paired in equilibrium, so the one with equilibrium vacancies counts from the pair, and equals the migration barrier. Clusters aren't allowed for. A guest that prefers another sort of site has to pay that difference too. A removed host atom joins its own pure element (body-centred cubic V; face-centred cubic Al; diamond), so energies for different sites aren't for one equilibrium. A relaxation volume is by how much the defect would swell the crystal at a fixed shape (which the bulk modulus also assumes), and directions are on the conventional cell's three axes.", "known_errors": "Against measurements, the main method's activation energies with equilibrium vacancies, taken at a pure element's chemical potential or midway between the two and not at these records' narrower limits, were 51% off on average (2.25 eV, and at worst 101% too high, for Mo in MoSi₂) for 10 cases in TiC, ZrC, NbC, NiAl, MoSi₂, TiSi₂, CoSi₂ and TiN, and 9 were too high. That misses our mark for the values. The other functionals erred alike. The cell's size and the search's limits explain a part. The rest, which wasn't tested, is probably that real samples are off stoichiometry, and diffuse by clusters of defects or along boundaries. So diffusion in a real film may be many decades faster. The barrier wasn't checked apart from the other terms. In tests, a final mesh 1.6 times as dense moved 9 barriers by 0.01 eV on average (0.4% of their size, and 0.03 eV at most), and 21 vacancies' formation energies by 0.03 eV on average (1.4% of their size, and 0.13 eV at most). Cells of twice the size moved 14 barriers by 0.09 eV on average (3.0% of their size, and 0.39 eV at most), and 12 vacancies' formation energies by 0.07 eV on average (2.3% of their size, and 0.29 eV at most). VASP in our DFT code's place moved 7 barriers by 0.01 eV on average (0.3% of their size, and 0.02 eV at most), and 4 vacancies' formation energies by 0.01 eV on average (0.3% of their size, and 0.02 eV at most). The search can miss a lower path or form. Of 53 routes that a test searched again, twice as hard and with other potentials, 4 ended with a saddle or a resting form over 0.1 eV lower, and 2 with one that much higher, by up to 23% of the barrier. Binding energies are less sure in proportion. The denser mesh moved 7 of them by 0.03 eV on average (9% of their size, and 0.06 eV at most), and the larger cells moved 10 by 0.04 eV (10%, and 0.14 eV at most).", "doubts": ["Some of these results are doubtful; see the notes after them."], "host": {"name": "V₂AlC", "structure": "layered MAX phase", "space_group": "P6_3/mmc (194)", "r²SCAN lattice constants, Å": [2.886, 2.886, 13.119], "r²SCAN bulk modulus, GPa": 185, "supercell": "128 sites, at least 11.54 Å from their images", "formation energy, eV per atom": {"r²SCAN": -0.62, "PBEsol": -0.58, "RPBE": -0.56, "optB86b-vdW": -0.57}}, "values": {"migration barrier, eV": {"r²SCAN": 0.92, "PBEsol": 0.83, "RPBE": 0.81, "optB86b-vdW": 0.82}, "vacancy's formation energy, eV": {"against pure Al": {"r²SCAN": 2.98, "PBEsol": 2.94, "RPBE": 2.66, "optB86b-vdW": 2.86}}, "activation energy with equilibrium vacancies, eV": {"against pure Al": {"r²SCAN": 3.87, "PBEsol": 3.75, "RPBE": 3.45, "optB86b-vdW": 3.66}}, "binding energy of the lowest pair, eV": {"r²SCAN": 0.03, "PBEsol": 0.02, "RPBE": 0.02, "optB86b-vdW": 0.02}, "activation energy at a fixed concentration of vacancies, eV": {"r²SCAN": 0.89, "PBEsol": 0.81, "RPBE": 0.79, "optB86b-vdW": 0.79}, "r²SCAN binding energy of a pair 5.0 Å apart, eV": 0.03, "the path's highest hop that moves the guest": {"in which": "the guest moves 2.66 Å", "its top over the lowest pair, eV": {"r²SCAN": 0.78, "PBEsol": 0.66, "RPBE": 0.72, "optB86b-vdW": 0.69}}, "directions": "That barrier is for travel within the (0 0 1) plane or any equivalent. No way in all three dimensions was established. A vacancy that goes further than 5.7 Å from the guest wasn't tried, and might open more directions at that barrier.", "agreement": "r²SCAN, PBEsol, RPBE and optB86b-vdW put the migration barrier from 0.81 to 0.92 eV, a spread of 12% of r²SCAN's value."}, "rates": {"about": "Each is log₁₀ of a rate in s⁻¹, as ν exp(−E/kT) with that functional's energy. ν is 4.5 THz, the frequency in a sine-shaped well of the limiting hop's r²SCAN height, length and mass. That leaves out the entropy and the number of equivalent hops, which can add two or more decades, and an error of 0.1 eV is 0.75 decades at 400 °C.", "one pair's passages over the highest saddle": {"100 °C": {"r²SCAN": 0.2, "PBEsol": 1.4, "RPBE": 1.8, "optB86b-vdW": 1.6}, "400 °C": {"r²SCAN": 5.8, "PBEsol": 6.4, "RPBE": 6.6, "optB86b-vdW": 6.5}, "800 °C": {"r²SCAN": 8.3, "PBEsol": 8.7, "RPBE": 8.9, "optB86b-vdW": 8.8}}}, "the lowest form, in r²SCAN": {"form": "The guest is on a site of Al, 0.02 Å from its centre. Empty site: Al (5.0 Å from the guest).", "guest's nearest atoms' distances, Å": {"V": [2.77, 2.77, 2.79, 2.79, 2.79, 2.79], "Al": [2.92, 2.92, 2.94, 2.94, 2.94, 2.94]}, "guest's moment, μB": 0.0, "relaxation volume, Å³": 6.9, "atoms around the guest (x y z from it, Å)": "V 1.45 0.84 -2.21; V 1.45 0.84 2.21; V -0.02 -1.70 -2.20; V -1.49 0.83 2.20; V -1.49 0.83 -2.20; V -0.02 -1.70 2.20; Al 1.40 -2.56 0.00; Al -1.52 2.49 0.00; Al 1.55 2.49 0.00; Al 2.94 0.10 0.00; Al -1.45 -2.56 0.00; Al -2.94 0.03 0.00"}, "the highest saddle, in r²SCAN": {"on a hop in which": "an atom of Al moves 2.78 Å", "that atom's nearest atoms' distances, Å": {"Al": [2.49, 2.74], "V": [2.52, 2.52, 2.89, 2.89, 2.94, 2.94]}, "guest's nearest atoms' distances, Å": {"V": [2.68, 2.68, 2.75, 2.75, 2.96, 2.96], "Al": [2.83, 2.85, 2.99, 3.07, 3.1]}, "guest's moment, μB": 0.0, "relaxation volume, Å³": 8.2, "atoms around the guest (x y z from it, Å)": "V -1.39 0.51 2.24; V -1.39 0.51 -2.24; V 1.56 0.54 -2.20; V 1.56 0.54 2.20; Al 1.60 2.34 0.00; Al -2.84 -0.21 0.00; V 0.09 -1.98 -2.20; V 0.09 -1.98 2.20; Al 2.98 -0.25 0.00; Al -1.34 -2.76 0.00; Al 1.48 -2.72 0.00"}, "path": {"about": "Energies here are r²SCAN's with the quicker settings, over form A, which is the lowest with the final ones. These hops can be repeated without end, and each round advances the guest by 2.5 Å along [1 -1 0] on average.", "forms": {"A": {"energy, eV": 0.0, "form": "The guest is on a site of Al, 0.02 Å from its centre. Empty site: Al (5.0 Å from the guest)."}, "B": {"energy, eV": 0.11, "form": "The guest is on a site of Al, 0.12 Å from its centre. Empty site: Al (2.8 Å from the guest)."}, "C": {"energy, eV": 0.05, "form": "The guest is on a site of Al, 0.05 Å from its centre. Empty site: Al (5.0 Å from the guest)."}}, "hops": [{"from": "A", "to": "B", "in which": "an atom of Al moves 2.71 Å", "top, eV": 0.85}, {"from": "B", "to": "C", "in which": "an atom of Al moves 2.78 Å", "top, eV": 0.92}, {"from": "C", "to": "B", "in which": "an atom of Al moves 2.78 Å", "top, eV": 0.92}, {"from": "B", "to": "B", "in which": "the guest moves 2.66 Å", "top, eV": 0.82}, {"from": "B", "to": "A", "in which": "an atom of Al moves 2.71 Å", "top, eV": 0.85}]}, "notes_on_the_results": {"doubts": ["A host atom's hop limits the path, and atoms can take wrong sites well under its top. Cycles with two host atoms on wrong sites weren't tried, so the barrier is an upper bound."]}, "run_times": ["r²SCAN relaxation of the perfect supercell, in our DFT code (128 atoms): 65 s on 16 vCPUs (AMD EPYC).", "r²SCAN single points at the full cutoff, on the fine mesh with a search for lower electronic states, and on the coarse mesh, in our DFT code, 2 runs (127 to 128 atoms): 809 to 1,558 s each on 16 vCPUs (AMD EPYC).", "single points in PBEsol, RPBE, optB86b-vdW, in our DFT code, 2 runs (127 to 128 atoms): 161 to 207 s each on 8 vCPUs (AMD EPYC).", "relaxations of a reference crystal or molecule in each functional, in our DFT code, 10 runs (1 to 8 atoms): 4 to 51 s each on 8 vCPUs (AMD EPYC, Intel Xeon).", "a search for forms and paths with the learned potential PET-OMat-S 1.0, which only proposes structures (127 atoms): 792 s on 8 vCPUs (Intel Xeon).", "a stretch of the search for the lowest path, which is many r²SCAN relaxations and elastic bands, in our DFT code (127 atoms): 111 s on one H100.", "r²SCAN single points at the full cutoff, on the fine mesh with a search for lower electronic states, and on the coarse mesh, in our DFT code, 6 runs (127 to 128 atoms): 42 to 116 s each on one H100.", "single points in PBEsol, RPBE, optB86b-vdW, in our DFT code, 2 runs (127 to 128 atoms): 14 to 72 s each on one H100.", "a search for single sites' forms with the learned potential PET-OMat-S 1.0, which only proposes structures, 2 runs (127 to 128 atoms): 57 to 288 s each on 4 vCPUs (AMD EPYC).", "r²SCAN relaxations of one site, in our DFT code, 2 runs (127 to 128 atoms): 112 to 174 s each on 8 vCPUs (AMD EPYC, AMD EPYC 9755)."]}